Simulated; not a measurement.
{"formula": "TlCdBr2Cl", "space_group": "P4/mmm", "property": "refractive index and optical absorption", "method": {"name": "r²SCAN+rVV10 by independent particles, moved to HSE06's gap, without excitons, local fields, phonons or spin–orbit coupling", "program": "dft", "known_error": "In our tests on 54 crystals with direct gaps over 1.2 eV, it missed the refractive index measured below the gap by 3% on average, while Abbe numbers were about a quarter too high, and absorption near the edge was often only half the measured."}, "notes": ["If p, d or f levels of Tl form a band edge, spin–orbit coupling mixes them, which can shrink the spread between polarisations.", "The onsets share the error of HSE06's gap. In our tests on 150 semiconductors to which it gave 1 to 4 eV, HSE06 missed the measured gap by 0.3 eV on average, and was up to about 1 eV too narrow in ionic ones.", "In our tests on five halides of Tl or Pb, HSE06's gap with the coupling was 0.4 to 1.0 eV narrower than the measured one.", "The remaining notes are on the crystal's structure and ground state.", "Without spin–orbit coupling, the gap in r²SCAN+rVV10 of a halide of Tl or Pb is typically about 10% too narrow."], "caution": "Some of these results are doubtful; see the notes after them.", "values": {"refractive_index_at_long_wavelengths": 2.03, "electronic_permittivity": 4.14, "refractive_index_at_589_nm": 2.11, "refractive_index_at_589_nm_by_polarisation": {"across c": 2.12, "along c": 2.1}, "birefringence_at_long_wavelengths": 0.014, "birefringence_at_589_nm": 0.02, "abbe_number": null, "onset_of_direct_absorption_at_1_per_μm_eV": 3.25, "onset_above_band_gap_eV": 0.9, "onset_of_direct_absorption_at_10_per_μm_eV": 4.95, "direct_absorption_at_589_nm_per_μm": 0, "efficiency_of_an_ideal_solar_cell_0.5_μm_thick_by_direct_absorption_percent": 1.7}, "structure": {"cell": {"a": 5.442, "c": 5.101}, "sites": [["Tl", "1a", 0, 0, 0], ["Cd", "1d", 0.5, 0.5, 0.5], ["Br", "2e", 0, 0.5, 0.5], ["Cl", "1c", 0.5, 0.5, 0]], "relaxed_in": "r²SCAN+rVV10", "starting_structure": "a calculated one from the Alexandria database"}, "ground_state": {"method": "r²SCAN+rVV10", "program": "dft", "energy_above_hull_meV_per_atom": 80, "magnetic_order": "none"}, "notes_on_the_results": {"notes": ["Every transition is moved up by 0.60 eV, which makes the least direct gap 3.21 eV, as in HSE06. The band gap in HSE06 is 2.36 eV, and without phonons nothing is absorbed between the two.", "The transition across r²SCAN+rVV10's least direct gap, at Γ, is allowed: its Kane energy 2|p|²/m is 3.72 eV, as a mean over polarisations (5.6 across c and 0.00 along c). That is summed over the 3 transitions within about 0.03 eV of the lowest. Another strong transition lies only 0.15 eV higher, and isn't counted.", "Some polarisation reaches 1 per μm at 3.23 eV, and at 3.40 eV all of them do, a spread of 0.17 eV. By axis, it is first reached at 3.23 eV across c and 3.40 eV along c.", "Up to 10 eV, the mean ε₂, smoothed by 0.1 eV, has a peak of 8.4 at 6.5 eV.", "The mean index rises by 0.0607 from 656 to 486 nm, for an Abbe number of 18.3, which doesn't count, since with phonons the crystal would absorb some of that light across its indirect gap.", "Sunlight (AM1.5G) offers 8.1 mA/cm² above the band gap of 2.36 eV, of which a film 500 nm thick on a mirror, with no reflection at its front, absorbs 0.9 by direct transitions. With only the radiative loss of a perfect absorber with that gap, a film's efficiency would be 1.7%. With so indirect a gap a real film also absorbs with a phonon's help, as silicon does, and could be far more efficient.", "Spin–orbit coupling, which is left out, narrows the least direct gap by 0.17 eV, and may move the onsets by as much."]}, "run_times": {"this_property": ["HSE06 single point with band energies (5 atoms, 54 k-points, bands at 2 k-points): 6 s on 16 vCPUs (Intel Xeon).", "r²SCAN+rVV10 single point with independent-particle optics (5 atoms, 108 k-points, 55 bands, k·p interpolation between the k-points): 40 s on 4 vCPUs (Intel Xeon).", "r²SCAN+rVV10 single point with independent-particle optics (5 atoms, 108 k-points, 1 k-point for the optics, 12 empty bands): 15 s on 4 vCPUs (Intel Xeon).", "Together these used 5.3 vCPU-minutes."]}}